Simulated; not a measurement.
{"formula": "FeSi", "space_group": "P2_13", "property": "relaxed structure and ground state", "method": {"name": "MS2", "program": "VASP 6.6.1", "in_general": "The crystal is relaxed with density functional theory in VASP, a plane-wave PAW code, using MS2, a meta-GGA functional, with spin. DFT starts from a learned potential's guess (PET-MAD or PET-OMat) where that lies near the starting structure, and from the starting structure too where the guess goes far. A few collinear magnetic orders are tried wherever a moment survives, and the relaxation keeps the starting symmetry unless such an order lowers it. All this is at 0 K, for perfectly ordered crystals, without zero-point energy, spin–orbit coupling, a Hubbard U or long-range dispersion forces. VASP gives the energies, forces and stresses, and our own optimiser moves the atoms and the cell, with the stress corrected for the finite cutoff. In our tests, runs on one structure settled in states up to 0.17 eV per atom apart, and volumes were up to 8% too small."}, "values": {"volume_Å3_per_atom": 10.64, "density_g_per_cm3": 6.55, "formation_energy_eV_per_atom": -0.388, "band_gap_eV": 0.69, "least_direct_gap_eV": 0.71, "magnetic_order": "none"}, "structure": {"cell": {"a": 4.399}, "sites": [["Fe", "4a", 0.1122, 0.1122, 0.1122], ["Si", "4a", 0.4083, 0.4083, 0.4083]], "relaxed_in": "MS2", "starting_structure": "a calculated one from the Materials Project", "before_relaxation": {"space_group": "P2_13", "cell": {"a": 4.402}, "sites": [["Fe", "4a", 0.1131, 0.1131, 0.1131], ["Si", "4a", 0.4087, 0.4087, 0.4087]]}}, "notes_on_the_results": {"notes": ["Relaxed FeSi: space group P2_13, 8 atoms in the primitive cell, 10.64 Å³ per atom, 6.55 g/cm³", "Neighbours: Fe has 7 Si (1 at 2.26, 3 at 2.29 and 3 at 2.46 Å) and 6 Fe at 2.70 Å. Si has 7 Fe (1 at 2.26, 3 at 2.29 and 3 at 2.46 Å). The shortest Si–Si distance is 2.73 Å.", "Formation energy: −0.388 eV per atom, from ferromagnetic bcc Fe (space group Im-3m) and Si (space group Fd-3m).", "Magnetism: no moments survive from a start with parallel spins. The first, coarse run had moments, which died in the relaxation.", "Band gap (MS2): 0.69 eV, indirect, from a point near k = (0.29, 0, 0) to a point near k = (0.37, 0, 0.01). At their nearest, the two edges' k-points lie 0.12 Å⁻¹ apart. The least direct gap is 0.71 eV, at a point near k = (0.33, 0, 0). Here k is in the reciprocal axes of the conventional cell."]}, "run_times": {"this_calculation": ["VASP, MS2 single point, 3 runs (8 atoms): from 1.7 min (256 k-points) to 2.7 min (250 k-points) on 4 vCPUs (AMD EPYC), summing to 6.7 min.", "The learned potential PET-OMat, finite-difference Hessian to precondition DFT's relaxation, 2 runs (8 atoms): 8 to 9 s each on 4 vCPUs (AMD EPYC).", "VASP, MS2 relaxation, 2 runs (8 atoms, 250 k-points, spin-polarised, 4 steps): 6.2 to 8.2 min each on 16 vCPUs.", "VASP, MS2 single point with band energies (8 atoms, 250 k-points, bands at 148 k-points): 9.8 min on 4 vCPUs (AMD EPYC).", "Together these used 5.0 vCPU-hours."]}}